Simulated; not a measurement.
{"step": "CNH2* → CNH* + H*", "face": "D0₂₃-ZrAl₃(110)", "about": "Part of a network of reactions for the thermal atomic layer deposition of ZrAl3 on itself. The slab was cut from the crystal at rev-vdW-DF2's lattice (a = 4.007, c = 17.296 Å), and is 8.6 Å thick, with its lowest 57% of atoms held and Al outermost. In rev-vdW-DF2 it had the lowest surface energy of 26 endings of 5 low-index faces that aren't polar, each in its smallest cell, at chemical potentials midway between those of the film's equilibria with its two neighbouring solids. In rev-vdW-DF2's tests of this slab with Cl, CO and an adatom, a finer k-mesh than the energies' moved an energy of adsorption by up to 0.03 eV (1.9%), a wider cell (where the site was the same) by 0.01 eV (0.7%), and more held layers by 0.05 eV (3.6%), where the percentages are of those energies' mean size. The film is taken to be this form of the crystal, though it may grow in another, or be amorphous.", "method": "Plane-wave PAW DFT in our DFT code. rev-vdW-DF2 made the structures and vibrations, from starts that learned potentials proposed, and r²SCAN+rVV10, optB88-vdW and RPBE are single points on those structures. optB88-vdW is close kin to rev-vdW-DF2, so their agreement shows little, and RPBE has no dispersion, so it binds large fragments too weakly. A star marks what is adsorbed. Each fragment is alone in its cell on a clean face, where a film that grows is crowded and rough. Energies are electronic, with no zero-point energy unless they say so. The slab is Al66Zr18, with its lowest 48 atoms held, in a cell of 1.47 nm² by 25 Å, with a dipole correction. Its k-mesh is 2×2 shifted for structures and 3×3 shifted for energies, which are extrapolated from a Gaussian smearing of 0.2 eV. Each energy had a search for lower electronic states. rev-vdW-DF2's also tested for a magnet, and the other methods have spin only where it found one. Wavenumbers are with the slab held still, so by the reduced mass the stretch of a bond to one of its atoms is too low, by up to about half where that atom is much the lighter. Reactants and products are each at their lowest found, and apart, from runs that aren't among those timed here. Atoms count as bonded within 1.22 times the sum of their covalent radii plus 0.1 Å, and hollows of different stacking aren't told apart.", "search": "The learned potential PET-MAD began 18 scans and 40 guesses with the bonds half made, and refined the lowest, which it also tried at 24 other places. Another learned potential climbed from 32 copies of the lowest tops. DFT tried 3 of the lowest paths, and a lower one may exist. Moves between sites and conformers are taken to be faster than the step. One calculator jumped between all these structures, which is the likely cause of any warning on its trajectory's energy.", "known_errors": ["Against 15 barriers of small molecules on Ru, Rh, Ir and NiAl, derived from measurements (three are those of functionals that match molecular beams, one of them RPBE), the mean absolute error was 0.41 eV (46% of the mean size) in rev-vdW-DF2, 0.50 (55%) in r²SCAN+rVV10, 0.35 (39%) in optB88-vdW and 0.16 (18%) in RPBE. On average rev-vdW-DF2 put the 7 from the gas 0.56 eV (77%) too low, the 5 splittings on the surface 0.29 eV (31%) too low and the 3 recombinations 0.28 eV (22%) too high. In rev-vdW-DF2, 29 differences between them of over 0.2 eV (0.87 on average) were 58% off, and 86% had the right sign. So rev-vdW-DF2 missed our pass mark (0.2 eV and 25%, with differences under 50% off and 85% right in sign). RPBE met it. Trends between faces are barely tested. No measured case had a halogen, a precursor or a large ligand, or was on Mo or a silicide.", "A random 162 steps were searched again on PET-MAD alone, about three times as hard and from another seed. In rev-vdW-DF2 its top was over 0.1 eV lower (about 14% of a typical barrier) in 24, and that much higher in 11. Only 10 of the lower ones were converged saddles that lead to the products, and those were at most 0.5 eV lower.", "As a test of the program alone, VASP made r²SCAN+rVV10 single points on the same structures for 1099 steps of smaller fragments without spin. Its barriers differed from our DFT code's by a mean 0.004 eV (0.6% of their mean size), and by at most 0.03."], "outcome": "The top is a saddle that was converged on DFT's forces, with a negative curvature along its mode. DFT relaxations from its two sides gave the structures before and after it. Those could stop at 0.05 eV/Å, so either may be a shelf and no true minimum.", "top_above_the_reactants_eV": {"rev-vdW-DF2": 1.1, "r²SCAN+rVV10": 1.23, "optB88-vdW": 1.13, "RPBE": 1.4, "range": "0.30 eV, 25% of their mean size (0.13 eV without RPBE)"}, "reaction_energy_eV": {"rev-vdW-DF2": -0.01, "r²SCAN+rVV10": 0.07, "optB88-vdW": -0.01, "RPBE": 0.42, "range": "0.43 eV, 337% of their mean size (0.08 eV without RPBE)", "signs": "too near zero to tell"}, "rates": {"about": "By transition-state theory, at kT/h over the highest in free energy of the top and the two sides, with no tunnelling, diffusion or count of equivalent paths. Where two fragments meet, a constant is per site, and is to be multiplied by both coverages. The adsorbate's atoms vibrate harmonically on a rigid slab, with imaginary modes and those under 50 cm⁻¹ raised to that, which understates the entropy of what is loosely bound.", "°C": [200, 300, 400], "forward": {"rev-vdW-DF2_zero_point_change_to_the_top_eV": -0.23, "rev-vdW-DF2_prefactor_over_the_top_at_300_°C_per_s": "2.4e+12", "log10_rate_constant_per_s": {"rev-vdW-DF2": [3.0, 4.7, 5.9], "r²SCAN+rVV10": [1.7, 3.6, 4.9], "optB88-vdW": [2.7, 4.5, 5.7], "RPBE": [-0.2, 2.1, 3.6], "range": [3.2, 2.6, 2.3], "range_without_RPBE": [1.3, 1.1, 1.0]}}, "backward": {"rev-vdW-DF2_zero_point_change_to_the_top_eV": -0.07, "rev-vdW-DF2_prefactor_over_the_top_at_300_°C_per_s": "1.6e+13", "log10_rate_constant_per_s": {"rev-vdW-DF2": [2.0, 4.0, 5.5], "r²SCAN+rVV10": [1.5, 3.6, 5.1], "optB88-vdW": [1.7, 3.8, 5.2], "RPBE": [3.4, 5.1, 6.4], "range": [1.9, 1.5, 1.3], "range_without_RPBE": [0.5, 0.4, 0.4]}}}, "in_rev-vdW-DF2": {"apart": {"CNH2*": "C to 2 Al", "CNH*": "C to 2 Al and 1 Zr; N to 1 Al and 1 Zr", "H*": "H to 2 Al"}, "along_the_path": {"before": {"eV_against_the_top_on_the_structures_mesh": -1.1, "parting_N2–H4_Å": 1.03, "bonded": "C to 2 Al and 1 Zr; N to 1 Zr"}, "top": {"eV_against_the_top_on_the_structures_mesh": 0.0, "parting_N2–H4_Å": 1.61, "bonded": "C to 2 Al and 1 Zr; N to 1 Zr; H to 1 Al and 1 Zr"}, "after": {"eV_against_the_top_on_the_structures_mesh": -0.64, "parting_N2–H4_Å": 2.41, "bonded": "C to 2 Al and 1 Zr; N to 1 Al and 1 Zr; H to 2 Al and 1 Zr"}}, "at_the_top": {"bonds_to_the_slab_Å": {"C1–Al(s)": [1.98, 1.99], "C1–Zr(s)": [2.51], "N2–Zr(s)": [2.66], "H4–Al(s)": [1.8], "H4–Zr(s)": [2.14]}, "own_bonds_Å": {"C1–N2": 1.32, "N2–H3": 1.04}, "bader_charge_e": -2.19, "bader_charges_e": {"C1": -0.9, "N2": -1.06, "H3": 0.3, "H4": -0.53}, "work_function_eV": {"clean": 4.21, "with_it": 4.29}, "d_band_centre_of_the_bonded_atoms_when_clean_eV": 1.24, "largest_move_of_a_slab_atom_Å": 0.26, "wavenumbers_cm-1": "888i 191 236 341 400 534 691 787 1097 1175 1342 3028", "structure_Å": "C1 0.00 0.00 0.62; N2 -0.92 0.70 1.27; H3 -0.67 1.69 1.50; H4 -2.25 0.61 0.38; Zr(s) -1.10 1.08 -1.36; Al(s) 1.70 0.61 -0.21; Al(s) -0.51 -1.73 -0.19; Al(s) -3.73 1.58 0.02"}}, "run_times": ["a search for a fragment's poses with the learned potential PET-MAD (88 atoms): 276 s on 16 vCPUs (Intel Xeon).", "a search for a step's saddles with the learned potential PET-MAD (88 atoms): 759 s on 16 vCPUs (AMD EPYC).", "rev-vdW-DF2 search for a saddle and its ends in our DFT code, with the learned potential PET-MAD choosing the steps, 2 runs (88 atoms): 561 to 564 s each on 16 vCPUs (AMD EPYC).", "rev-vdW-DF2 relaxation of a slab in our DFT code (84 atoms): 34 s on 16 vCPUs (Intel Xeon).", "rev-vdW-DF2 single point on a slab in our DFT code, with a search for lower electronic states, 3 runs (84 to 88 atoms): 63 to 304 s each on 16 vCPUs (AMD EPYC, Intel Xeon).", "r²SCAN+rVV10 single point on a slab in our DFT code, with a search for lower electronic states, 2 runs (84 to 88 atoms): 99 to 373 s each on 16 vCPUs (AMD EPYC, Intel Xeon).", "optB88-vdW single point on a slab in our DFT code, with a search for lower electronic states, 2 runs (84 to 88 atoms): 37 to 56 s each on 16 vCPUs (AMD EPYC).", "RPBE single point on a slab in our DFT code, with a search for lower electronic states, 2 runs (84 to 88 atoms): 26 to 31 s each on 16 vCPUs (AMD EPYC).", "searches for saddles and their ends with a learned potential, and not DFT (88 atoms): 26 s on one shared H100.", "rev-vdW-DF2 force constants of an adsorbate by finite differences in our DFT code (88 atoms): 508 s on 16 vCPUs (Intel Xeon)."]}